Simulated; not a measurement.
{"formula": "YOF", "space_group": "P4/nmm", "property": "vacancy", "of": {"defect": "Y vacancy", "charge": 0}, "method": {"name": "r²SCAN supercell, relaxed in a fixed cell", "program": "dft", "known_error": "In 25 pure metals the vacancy's energy was 0.3 eV from the measured one on average and up to 1.1 eV off, and five vacancies other than O's in compounds with a gap were 0.2 to 1.1 eV too low; no alloy or metallic compound was checked, and of magnetic compounds only two oxides, whose O vacancies were 0.3 and 0.9 eV too high."}, "notes": ["It is in a supercell of 60 atoms that repeats every 10.2 Å.", "In the compound the chemical potential of Y is at most its element's, and wherever it is lower, the vacancy costs less by as much.", "Only the neutral defect was calculated, though in a crystal with a gap a charged one may cost less.", "The remaining notes are on the crystal's structure and ground state.", "A real form can lie above another if it is made at high pressure or temperature. DFT can also misrank two forms, as r²SCAN puts rutile above anatase, and hcp Co above bcc.", "The gap in r²SCAN is typically 20 to 30% too narrow, by our tests."], "caution": "Some of these results are doubtful; see the notes after them.", "values": {"formation_energy_with_its_atom_put_in_its_element_eV": 13.2, "the_same_with_no_atom_moved_eV": 15.72, "element_as": "hcp Y (space group P6_3/mmc, ferromagnetic in r²SCAN, unlike the real metal; the moments lower that metal by about 40 meV per Y atom)", "change_of_net_moment_muB": 1.0}, "structure": {"origin_choice": 2, "cell": {"a": 3.833, "c": 5.45}, "sites": [["Y", "2c", 0.25, 0.25, 0.2113], ["O", "2a", 0.75, 0.25, 0], ["F", "2b", 0.75, 0.25, 0.5]], "relaxed_in": "r²SCAN", "starting_structure": "a calculated one from the Materials Project"}, "ground_state": {"method": "r²SCAN", "program": "dft", "energy_above_hull_meV_per_atom": 17, "magnetic_order": "none"}, "notes_on_the_results": {"notes": ["Relaxing moves the nearest atoms: 4 O by between 0.73 Å inwards and 0.14 Å outwards; 4 F by 0.32 Å outwards on average. The distances that shorten by 0.4 Å or more, to under 3.6 Å, are 1 O–O from 2.71 to 1.34 Å, 1 O–Y from 4.44 to 3.52 Å, 2 O–O from 3.83 to 3.23 Å, 1 F–O from 3.84 to 3.18 Å, 1 F–O from 3.84 to 3.40 Å and 1 F–F from 3.83 to 3.42 Å.", "The crystal's gap in r²SCAN is 5.59 eV, and the vacancy leaves 1.0 electrons in it, about 0.4 eV above the valence band, and 1.0 empty states in it, about 1.6 eV above the valence band. Further filled levels lie up to about 0.3 eV above the valence band.", "Many real oxides, nitrides and halides trap a hole on one or two anions beside a cation's vacancy, and a functional without exact exchange tends to spread it. So such a vacancy's empty levels may lie much deeper in the gap, and nothing here shows that it is a shallow acceptor.", "A learned potential (PET-OMat) gave DFT its first guess. It also pushed the atoms around this vacancy to look for other minima, and the lowest that it reached in that way led DFT to the form that counts. Such a search can miss a still lower one. Four further starting structures for DFT had a new bond between two of the vacancy's anions. Those gave no clearly lower form. Also relaxed: the same site from its first guess, 1.03 eV higher (its largest move is F's 0.33 Å); the same site from a starting structure with bonded anions, 2.87 eV higher (its largest move is F's 1.46 Å and its shortest new contact is F–O at 1.45 Å).", "The remaining notes are on the crystal's structure and ground state.", "The crystal lies 17 meV per atom above another structure of this formula, a measured one (COD 2106385) in space group R-3m."]}, "run_times": {"this_property": ["The learned potential PET-OMat, relaxations of a supercell with a vacancy (59 atoms, 1 defect position): 27 s on 16 vCPUs (Intel Xeon).", "r²SCAN relaxation in a fixed cell, 15 runs (2×2×2 k-mesh): from 14 s (59 atoms, 5 steps) to 55 s (59 atoms, spin-polarised, 9 steps) on 16 vCPUs (AMD EPYC), summing to 8.2 min.", "r²SCAN single point, 20 runs (59 atoms, spin-polarised): from 11 s (2×2×2 k-mesh) to 73 s (3×3×3 k-mesh) on 16 vCPUs (AMD EPYC), summing to 9.2 min.", "r²SCAN single point, 2 runs (6 atoms): 4 s (270 k-points) and 12 s (80 k-points) on 4 vCPUs.", "Together these used 4.8 vCPU-hours.", "Its runs, timed or not, include those on the perfect crystal, but not any shared ones behind its element's energy."]}}